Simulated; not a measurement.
{"formula": "SrIrPd2Ga4", "space_group": "R-3m", "property": "relaxed structure and formation energy", "method": {"name": "r²SCAN", "program": "dft", "known_error": "On alloys and other crystals with few anions or none in our tests, it missed measured formation enthalpies by 0.05 eV per atom and volumes by 1.5% on average. Its competing phases and elements may have used any of our builds. Put on one zero, their energies agreed within 0.13 meV per atom in nine of ten, but about one magnetic run in fifty ended in another state."}, "notes": ["A learned potential took the relaxation's first steps, and DFT finished it. No distortion of lower symmetry was looked for, except any that an order of spins or orbitals brings, so the crystal may be unstable against one.", "The values with spin–orbit coupling rest on a further run, with no atom moved. All the others leave it out.", "The hull is built from a list of measured and predicted phases of these elements, in the same method. Most of those were relaxed by a learned potential and then loosely by DFT, which in a few left the potential's cell as it was.", "In our tests the cohesive energies of 22 transition metals missed by 0.4 eV per atom on average, and a compound carries its elements' errors in proportion.", "The states at the Fermi level are averaged over about 0.1 eV.", "A label such as Ga1 counts that element's sites, in the structure's order.", "Our list of phases has no other structure of this formula, so none was compared."], "structure": {"cell": {"a": 4.25, "c": 28.352}, "sites": [["Sr", "3a", 0, 0, 0], ["Ir", "3b", 0, 0, 0.5], ["Pd", "6c", 0, 0, 0.2304], ["Ga", "6c", 0, 0, 0.1355], ["Ga", "6c", 0, 0, 0.4072]], "relaxed_in": "r²SCAN", "before_relaxation": {"source": "a calculated one from the Alexandria database", "space_group": "R-3m", "cell": {"a": 4.293, "c": 28.434}, "sites": [["Sr", "3a", 0, 0, 0], ["Ir", "3b", 0, 0, 0.5], ["Pd", "6c", 0, 0, 0.2314], ["Ga", "6c", 0, 0, 0.1349], ["Ga", "6c", 0, 0, 0.4058]]}}, "values": {"formation_energy_eV_per_atom": -0.578, "energy_above_hull_meV_per_atom": 100, "cohesive_energy_eV_per_atom": 4.14, "band_gap_eV": 0.0, "states_at_fermi_level_per_eV_per_atom": 0.46, "unenhanced_sommerfeld_coefficient_mJ_per_K2_per_mol_of_atoms": 1.08, "density_g_per_cm3": 8.67, "volume_Å3_per_atom": 18.48, "magnetic_order": "none", "formation_energy_with_spin_orbit_eV_per_atom": -0.571, "band_gap_with_spin_orbit_eV": 0.0, "states_at_fermi_level_with_spin_orbit_per_eV_per_atom": 0.46, "dimensions_of_bonding": 3, "is_polar": false, "nearest_neighbours_Å": {"Pd–Ga": 2.59, "Ir–Ga": 2.61, "Sr–Ga": 3.23}, "neighbours": {"Sr": "6 Ga at 3.23 Å [octahedron, angles 82 to 98°]", "Ir": "8 Ga (6 at 2.61 and 2 at 2.63 Å) and 6 Pd at 3.05 Å", "Pd": "7 Ga (3 at 2.59, 3 at 2.62 and 1 at 2.69 Å) and 3 Ir at 3.05 Å", "Ga1": "3 Ir at 2.61 Å, 4 Pd (3 at 2.62 and 1 at 2.69 Å) and 6 Ga (3 at 3.01 and 3 at 3.02 Å)", "Ga2": "3 Pd at 2.59 Å, 1 Ir at 2.63 Å, 3 Ga at 3.01 Å and 3 Sr at 3.23 Å"}, "shortest_distances_of_other_pairs_Å": {"Sr–Pd": 3.81}, "lowest_mixture_of_other_formulas": [{"formula": "SrPd3Ga2", "space_group": "P6/mmm", "share_of_atoms": 0.417, "formation_energy_eV_per_atom": -0.812, "structure_is_from": "OQMD"}, {"formula": "Sr2Ir3Ga9", "space_group": "C2/c", "share_of_atoms": 0.389, "formation_energy_eV_per_atom": -0.584, "structure_is_from": "Alexandria"}, {"formula": "Ir3Ga5", "space_group": "P-4n2", "share_of_atoms": 0.111, "formation_energy_eV_per_atom": -0.517, "structure_is_from": "the Materials Project"}, {"formula": "PdGa", "space_group": "P2_13", "share_of_atoms": 0.083, "formation_energy_eV_per_atom": -0.656, "structure_is_from": "the Materials Project"}], "energy_above_that_mixture_meV_per_atom": 100}, "notes_on_the_results": {"notes": ["The formation energy is relative to fcc Sr (ferromagnetic in r²SCAN, unlike the real metal; the moments lower that metal by about 8 meV per Sr atom), fcc Ir, fcc Pd (ferromagnetic in r²SCAN, unlike the real metal; the moments lower that metal by about 10 meV per Pd atom) and α-Ga.", "No lower state came from starting with parallel or opposed spins."]}, "run_times": {"relaxation_and_ground_state": ["The learned potential PET-MAD, first guess at the structure, which DFT may not use (8 atoms): 15 s on 4 vCPUs (AMD EPYC).", "r²SCAN single point, 7 runs (8 atoms): from 5 s (392 k-points, light settings) to 17 s (722 k-points) on 4 vCPUs (AMD EPYC), summing to 80 s.", "r²SCAN single point, 3 runs (16 atoms, spin-polarised, light settings): from 12 s (169 k-points) to 24 s (196 k-points) on 16 vCPUs (AMD EPYC), summing to 53 s.", "r²SCAN relaxation, 2 runs (8 atoms): 10 s (338 k-points, 6 steps) and 10 s (722 k-points, 4 steps) on 16 vCPUs (AMD EPYC).", "r²SCAN single point with band energies (8 atoms, 392 k-points, bands at 180 k-points): 11 s on 16 vCPUs (AMD EPYC).", "r²SCAN single point with density of states (8 atoms, 121 k-points, 968-point k-mesh for the density of states): 17 s on 4 vCPUs (AMD EPYC).", "r²SCAN+SOC single point with density of states (8 atoms, 121 k-points, 968-point k-mesh for the density of states): 15 s on 16 vCPUs (AMD EPYC).", "Together these used 34 vCPU-minutes."]}}